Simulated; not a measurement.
{"material": "amorphous SiO₂/largely crystalline HfO₂ with an oxide layer of 75% Y and 25% Li", "family": "dipole layers between amorphous silica and largely crystalline hafnia", "design": {"dopant": "Li", "codopant": "Y", "share": 75}, "added_cations_1e14_per_cm2": {"Li": 1.81, "Y": 5.44}, "method": "Learned potentials made this structure. NEP89 quenched the two films, and PET-MAD relaxed them, and then, with every mass set to 25 u, melted the middle of the stack at 5000 K, held it at 3200 K for 4.5 ps, cooled it to 1400 K in 9 ps and then to 100 K, and relaxed it. r²SCAN at 500 eV (PAW, Γ point, dipole correction) then relaxed it for up to 12 steps, towards 0.12 eV/Å. Atoms tagged 0 stayed where the potentials put them, and those tagged 2 moved as one body. The undoped stacks' and crystalline oxides' values were calculated beforehand in the DFT code, with the same PAW files. A threshold shift is the vacuum step of a blank, which is the same stack with a layer of HfO₂, less this stack's.", "check_against_measurements": "This method missed its check: for six elements, differences between mean shifts were 0.32 V off, where 0.25 was allowed and predicting no change gives 0.44. That supports a large change's direction, and not its size. The other quantities are unchecked. No measured shift was compared for Li. Measured with Y alone, in other stacks: −0.14 V for 0.1 nm of its oxide, and −0.22 V for 0.7 nm (Zheng et al., IEEE Transactions on Electron Devices, 2022).", "limits": "There is no silicon channel, gate metal or fixed charge, and the layer was put at the interface by hand. The potentials have no explicit long-range electrostatics. PET-MAD's energies favour large dipoles more than r²SCAN's do, so it probably exaggerates differences between layers. The slab's free faces can set its gap. The melt's height is fixed by an assumed volume for each oxide, which the added thickness mostly repeats.", "note": "This is one small glass. Its step scatters from glass to glass by 0.6 to 1.2 V, depending on the layer, so only the mean of many is a prediction. A state's shares are as the DFT code divides it among the atoms, and another division would give other shares.", "zero_of_the_shifts": "The blank only adds HfO₂ to HfO₂, which should shift nothing, yet its vacuum step lies 0.26 ± 0.05 V from that of the stack with no layer, for an unknown cause. So the zero of these shifts is unsure by about that much, and those from the blank were mostly more negative than the measured ones.", "threshold_shift_of_all_cells_V": {"mean": -0.529, "standard_error": 0.073, "cells": 128, "mean_from_the_stack_with_no_layer": -0.265}, "r2SCAN": {"vacuum_step_hafnia_less_silica_eV": -0.065, "slab_gap_eV": 4.321, "highest_filled_state_shares": {"O": 0.95, "Si": 0.0, "Hf": 0.05, "Y": 0.0, "Li": 0.0}, "lowest_empty_state_shares": {"O": 0.71, "Si": 0.23, "Hf": 0.01, "Y": 0.02, "Li": 0.02}, "threshold_shift_V": -1.226, "largest_force_left_eV_per_angstrom": 0.052, "dopants": {"Li": {"effective_coordination_number": 4.06, "oxygen_bond_angstrom": 2.049, "share_of_its_oxygens_on_Si": 0.67, "share_of_its_oxygens_on_Hf": 0.33}, "Y": {"effective_coordination_number": 4.88, "oxygen_bond_angstrom": 2.242, "share_of_its_oxygens_on_Si": 0.68, "share_of_its_oxygens_on_Hf": 0.36}}, "Si_O_Si_bridges": 41, "oxygens_on_one_Si": 14, "O_O_bonds": 0}, "structure_from_the_learned_potentials": {"cell_angstrom": [10.5, 10.5, 29.0], "elements": "O Si O Si O O O Si Si Si Si O O O O O O O Si O O O O O O O O Si Si O O O Si Si Si Si O O O O O Si O Si Si O O Si O O O Si Si Si O O Si O O O O O O O O O O Si Si O O Si O O O Hf Hf O O O O Hf Hf O O Hf O O O Hf Hf O Hf O O O O O O Hf Hf Hf O Hf Hf O O O O O O O O O Hf Hf Hf O O O O Hf Hf O O O Hf O O Hf O Hf Hf O Hf O O O O Hf O O O O O Y Li O Y O O O O Y O Y Y O O Li O Y", "tags": "000111001000100001110011001000101100001100001110000111111100111110111110122111221122221221111121112222111211111111122221222222111121212122122222111111111111111111", "positions_angstrom": [[5.39, 8.342, 6.0], [2.246, 3.444, 6.084], [2.34, 6.485, 8.068], [0.965, 1.959, 11.693], [9.057, 5.29, 10.847], [7.06, 1.566, 12.635], [1.194, 2.421, 5.367], [0.856, 8.887, 6.583], [7.701, 4.644, 10.219], [4.861, 2.137, 6.699], [2.404, 6.354, 6.439], [0.125, 1.775, 7.692], [9.035, 9.954, 11.069], [1.341, 10.381, 6.145], [5.27, 7.155, 8.316], [6.27, 3.005, 6.711], [5.158, 4.375, 8.559], [3.141, 3.774, 9.997], [8.666, 9.165, 12.524], [4.424, 9.298, 13.056], [3.773, 2.955, 5.792], [7.704, 4.504, 8.595], [5.411, 6.946, 12.648], [4.046, 4.927, 12.113], [3.962, 6.274, 6.071], [1.108, 8.76, 8.18], [2.305, 7.939, 10.396], [6.443, 4.4, 7.564], [5.823, 9.786, 6.614], [7.312, 9.922, 6.025], [7.001, 0.613, 10.048], [1.628, 7.661, 5.844], [5.642, 5.414, 12.237], [6.783, 1.857, 11.127], [0.986, 2.712, 8.672], [5.941, 8.342, 9.172], [6.418, 5.698, 6.572], [5.719, 9.681, 8.243], [10.168, 2.803, 12.067], [9.673, 4.904, 14.277], [4.353, 1.982, 8.25], [0.433, 1.247, 6.188], [5.031, 0.62, 6.141], [8.786, 10.09, 6.578], [1.986, 7.246, 15.143], [5.202, 8.67, 10.572], [1.143, 0.582, 12.505], [1.553, 7.498, 9.082], [9.752, 8.802, 6.315], [9.444, 0.815, 5.726], [1.853, 4.984, 5.749], [2.738, 4.276, 11.478], [0.063, 5.217, 10.238], [5.507, 8.502, 12.22], [7.096, 8.844, 12.403], [2.197, 3.019, 12.36], [7.771, 9.676, 15.487], [5.27, 2.352, 10.576], [0.121, 3.906, 9.319], [8.699, 10.322, 8.193], [7.532, 8.442, 9.47], [6.378, 5.426, 10.736], [7.738, 3.126, 10.767], [0.208, 6.647, 9.504], [1.325, 1.841, 10.051], [2.088, 3.343, 7.683], [1.377, 5.256, 11.303], [8.155, 9.968, 9.7], [4.491, 3.167, 9.391], [8.788, 9.866, 14.089], [6.211, 9.854, 15.256], [5.295, 6.881, 6.714], [6.241, 9.424, 18.042], [7.79, 0.541, 23.629], [7.462, 9.291, 21.816], [4.489, 5.781, 19.544], [7.244, 0.718, 18.329], [5.549, 5.735, 17.766], [10.231, 0.546, 23.578], [4.934, 9.297, 21.62], [5.902, 2.245, 17.943], [1.952, 3.972, 17.947], [1.1, 4.041, 22.105], [2.539, 4.04, 23.631], [4.981, 7.546, 23.578], [8.936, 5.791, 23.205], [8.464, 2.714, 18.454], [7.79, 4.041, 23.633], [2.213, 2.291, 21.817], [10.134, 2.153, 19.575], [7.159, 7.505, 18.114], [3.568, 0.492, 19.583], [9.437, 2.64, 16.517], [0.807, 9.408, 17.863], [2.54, 0.54, 23.631], [10.246, 2.136, 14.789], [8.063, 8.162, 16.149], [3.446, 9.284, 17.754], [7.462, 2.292, 21.818], [3.685, 5.79, 23.206], [3.686, 9.29, 23.205], [6.35, 4.043, 22.106], [0.922, 7.08, 16.377], [6.922, 4.136, 17.906], [10.156, 9.297, 19.531], [2.212, 9.291, 21.816], [3.511, 4.033, 19.694], [3.602, 7.646, 19.675], [6.101, 7.468, 19.877], [0.783, 3.768, 19.745], [0.908, 0.569, 19.963], [6.111, 4.104, 19.861], [8.157, 5.748, 17.774], [2.765, 5.828, 18.162], [4.55, 2.312, 19.507], [1.099, 0.541, 22.105], [8.936, 2.292, 23.206], [10.231, 4.046, 23.575], [10.185, 2.298, 21.621], [8.83, 0.416, 19.497], [7.791, 7.541, 23.63], [1.1, 7.541, 22.103], [8.936, 9.291, 23.205], [2.54, 7.54, 23.629], [10.184, 9.3, 21.619], [10.184, 5.8, 21.619], [4.745, 9.336, 19.486], [3.103, 2.316, 17.968], [7.756, 3.608, 16.058], [2.102, 7.743, 18.22], [2.212, 5.79, 21.816], [2.188, 0.503, 17.912], [6.35, 7.541, 22.105], [6.071, 0.592, 20.005], [6.349, 0.54, 22.104], [0.065, 4.268, 16.809], [7.463, 5.79, 21.819], [10.231, 7.546, 23.576], [0.967, 7.735, 19.877], [3.685, 2.29, 23.207], [4.935, 2.297, 21.622], [4.98, 4.045, 23.578], [4.981, 0.543, 23.577], [4.934, 5.8, 21.621], [2.594, 4.212, 16.035], [0.648, 0.112, 14.527], [3.899, 5.619, 16.452], [1.778, 6.159, 13.952], [8.39, 3.333, 13.321], [9.812, 8.052, 12.599], [6.564, 4.55, 13.177], [8.702, 8.153, 18.988], [1.748, 8.654, 14.3], [4.091, 9.485, 15.216], [0.482, 1.824, 17.71], [1.366, 7.645, 12.295], [9.409, 6.11, 15.998], [8.331, 0.41, 16.502], [2.391, 0.404, 15.855], [5.037, 0.438, 9.562], [3.456, 7.384, 15.795], [1.182, 4.019, 14.469]]}, "structure_after_r2SCAN": {"cell_angstrom": [10.5, 10.5, 29.0], "elements": "O Si O Si O O O Si Si Si Si O O O O O O O Si O O O O O O O O Si Si O O O Si Si Si Si O O O O O Si O Si Si O O Si O O O Si Si Si O O Si O O O O O O O O O O Si Si O O Si O O O Hf Hf O O O O Hf Hf O O Hf O O O Hf Hf O Hf O O O O O O Hf Hf Hf O Hf Hf O O O O O O O O O Hf Hf Hf O O O O Hf Hf O O O Hf O O Hf O Hf Hf O Hf O O O O Hf O O O O O Y Li O Y O O O O Y O Y Y O O Li O Y", "tags": "000111001000100001110011001000101100001100001110000111111100111110111110122111221122221221111121112222111211111111122221222222111121212122122222111111111111111111", "positions_angstrom": [[5.39, 8.342, 6.0], [2.246, 3.444, 6.084], [2.34, 6.485, 8.068], [0.979, 1.9, 11.625], [9.059, 5.272, 10.842], [7.066, 1.576, 12.637], [1.194, 2.421, 5.367], [0.856, 8.887, 6.583], [7.702, 4.636, 10.218], [4.861, 2.137, 6.699], [2.404, 6.354, 6.439], [0.125, 1.775, 7.692], [9.106, 9.896, 10.994], [1.341, 10.381, 6.145], [5.27, 7.155, 8.316], [6.27, 3.005, 6.711], [5.158, 4.375, 8.559], [3.147, 3.766, 9.96], [8.754, 9.062, 12.406], [4.551, 9.382, 12.988], [3.773, 2.955, 5.792], [7.704, 4.504, 8.595], [5.371, 6.945, 12.62], [4.091, 4.852, 12.085], [3.962, 6.274, 6.071], [1.108, 8.76, 8.18], [2.362, 7.94, 10.355], [6.443, 4.4, 7.564], [5.823, 9.786, 6.614], [7.312, 9.922, 6.025], [7.011, 0.581, 10.069], [1.628, 7.661, 5.844], [5.66, 5.414, 12.219], [6.788, 1.844, 11.129], [0.986, 2.712, 8.672], [5.941, 8.342, 9.172], [6.418, 5.698, 6.572], [5.719, 9.681, 8.243], [10.153, 2.711, 11.929], [9.852, 4.892, 14.064], [4.353, 1.982, 8.25], [0.433, 1.247, 6.188], [5.031, 0.62, 6.141], [8.786, 10.09, 6.578], [2.214, 7.197, 14.965], [5.212, 8.668, 10.56], [1.211, 0.509, 12.39], [1.553, 7.498, 9.082], [9.752, 8.802, 6.315], [9.444, 0.815, 5.726], [1.853, 4.984, 5.749], [2.764, 4.246, 11.445], [0.067, 5.204, 10.248], [5.571, 8.49, 12.185], [7.177, 8.744, 12.314], [2.208, 2.975, 12.294], [7.987, 9.622, 15.291], [5.271, 2.329, 10.568], [0.121, 3.906, 9.319], [8.699, 10.322, 8.193], [7.535, 8.427, 9.434], [6.388, 5.443, 10.716], [7.72, 3.114, 10.732], [0.219, 6.65, 9.535], [1.374, 1.815, 9.995], [2.088, 3.343, 7.683], [1.405, 5.226, 11.273], [8.16, 9.948, 9.682], [4.506, 3.156, 9.388], [8.954, 9.82, 13.898], [6.433, 9.835, 15.09], [5.295, 6.881, 6.714], [6.491, 9.342, 17.785], [8.041, 0.461, 23.344], [7.712, 9.211, 21.531], [4.728, 5.715, 19.275], [7.474, 0.654, 18.064], [5.761, 5.645, 17.471], [10.481, 0.466, 23.293], [5.184, 9.217, 21.334], [6.113, 2.154, 17.638], [2.208, 3.926, 17.727], [1.35, 3.961, 21.82], [2.79, 3.96, 23.346], [5.231, 7.466, 23.293], [9.186, 5.711, 22.92], [8.663, 2.658, 18.205], [8.04, 3.961, 23.348], [2.463, 2.211, 21.532], [10.338, 2.077, 19.317], [7.39, 7.414, 17.847], [3.808, 0.427, 19.364], [9.67, 2.581, 16.305], [1.026, 9.333, 17.589], [2.791, 0.46, 23.346], [10.465, 2.1, 14.588], [8.289, 8.103, 15.907], [3.682, 9.257, 17.519], [7.713, 2.212, 21.532], [3.935, 5.71, 22.921], [3.936, 9.21, 22.919], [6.6, 3.962, 21.821], [1.17, 6.983, 16.204], [7.107, 4.044, 17.592], [10.376, 9.208, 19.252], [2.463, 9.211, 21.531], [3.745, 3.966, 19.443], [3.85, 7.589, 19.419], [6.341, 7.375, 19.593], [0.995, 3.688, 19.458], [1.143, 0.494, 19.676], [6.345, 4.018, 19.552], [8.352, 5.646, 17.446], [3.021, 5.775, 17.926], [4.79, 2.246, 19.24], [1.349, 0.461, 21.82], [9.186, 2.212, 22.921], [10.481, 3.966, 23.29], [10.435, 2.218, 21.336], [9.065, 0.334, 19.212], [8.041, 7.461, 23.345], [1.35, 7.461, 21.818], [9.186, 9.211, 22.92], [2.79, 7.46, 23.344], [10.434, 9.22, 21.334], [10.434, 5.72, 21.334], [4.992, 9.272, 19.225], [3.324, 2.247, 17.741], [7.956, 3.456, 15.745], [2.353, 7.685, 17.977], [2.463, 5.71, 21.531], [2.394, 0.45, 17.746], [6.6, 7.461, 21.82], [6.312, 0.532, 19.722], [6.6, 0.46, 21.819], [0.315, 4.207, 16.54], [7.713, 5.71, 21.534], [10.482, 7.466, 23.29], [1.202, 7.665, 19.604], [3.936, 2.21, 22.922], [5.185, 2.217, 21.337], [5.23, 3.965, 23.292], [5.231, 0.463, 23.292], [5.184, 5.72, 21.336], [2.865, 4.155, 15.827], [0.82, 0.064, 14.441], [4.162, 5.564, 16.186], [2.002, 6.098, 13.793], [8.438, 3.328, 13.302], [9.822, 7.881, 12.464], [6.616, 4.583, 13.15], [8.951, 8.025, 18.71], [1.852, 8.585, 14.151], [4.306, 9.532, 15.13], [0.68, 1.735, 17.457], [1.393, 7.575, 12.208], [9.652, 6.106, 15.764], [8.608, 0.329, 16.278], [2.584, 0.388, 15.67], [5.004, 0.405, 9.612], [3.679, 7.371, 15.599], [1.366, 3.976, 14.358]]}, "run_times": ["melt and quench of 2 cells with the learned potential PET-MAD, 64 runs (162 atoms): 1,920 to 5,790 s each on 4 vCPUs (AMD EPYC, Intel Xeon).", "r²SCAN relaxation, 128 runs (162 atoms): 92 to 1,271 s each on 16 vCPUs (AMD EPYC, Intel Xeon).", "HSE06 single point, 4 runs (162 atoms): 438 to 804 s each on 16 vCPUs (AMD EPYC, Intel Xeon)."]}